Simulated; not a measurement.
{"formula": "LaNb8O14", "space_group": "Pbam", "property": "plasma frequency and Fermi velocity", "method": {"name": "r²SCAN", "program": "The DFT code and BoltzTraP2 26.3.1", "known_error": "In our tests on 28 metals, its plasma frequencies missed the measured ones by 13% in the median and were mostly too high, most of all in the magnets Fe and FeSn, at 1.7 and 2.6 times the measured."}, "notes": ["BoltzTraP2 interpolated the bands from 184 irreducible k-points. The sums over the Fermi surface are at 300 K, without spin–orbit coupling. The plasma frequency is Drude's, unscreened. All electrons are taken to have one mean free path λ, which isn't calculated. Correlations that make electrons heavier are left out."], "values": {"plasma_frequency_eV": 1.33, "rms_fermi_velocity_1e5_m_per_s": 2.33, "resistivity_times_mean_free_path_1e-16_ohm_m2": 69.4, "lowest_plasma_frequency_eV": 0.72, "highest_plasma_frequency_eV": 2.04, "resistivity_times_mean_free_path_along_best_axis_1e-16_ohm_m2": 31.1, "resistivity_times_mean_free_path_along_worst_axis_1e-16_ohm_m2": 189}, "structure": {"cell": {"a": 9.158, "b": 10.304, "c": 5.978}, "sites": [["La", "2a", 0, 0, 0], ["Nb", "4g", 0.1199, 0.3359, 0], ["Nb", "4h", 0.1149, 0.8355, 0.5], ["Nb", "8i", 0.1258, 0.5765, 0.2307], ["O", "2b", 0, 0, 0.5], ["O", "2d", 0, 0.5, 0.5], ["O", "4g", 0.2286, 0.147, 0], ["O", "4h", 0.2339, 0.6804, 0.5], ["O", "8i", 0.0042, 0.7537, 0.2446], ["O", "8i", 0.2334, 0.9168, 0.2408]], "relaxed_in": "r²SCAN", "starting_structure": "a calculated one from the Materials Project"}, "ground_state": {"method": "r²SCAN", "program": "dft", "energy_above_hull_meV_per_atom": 14, "magnetic_order": "none"}, "notes_on_the_results": {"notes": ["The plasma frequency is 2.04 eV along c, 0.80 along a and 0.72 along b, with a root mean square of 1.33. On their own k-mesh, these sums have 0.15 states per eV and atom at the Fermi level.", "The resistivity times λ is 31.1 × 10⁻¹⁶ Ω m² along c, 171 along a and 189 along b, with a harmonic mean of 69.4.", "The remaining notes are on the crystal's structure and ground state.", "The ground state's Fermi level lies about 0.4 eV above a gap of about 0.5 eV, with 2 electrons between them for every 46 atoms."]}, "run_times": {"this_property": ["r²SCAN single point with band energies, 5 runs (46 atoms, 90 k-points): from 32 s (bands at 36 k-points) to 2.2 min (bands at 320 k-points) on 16 vCPUs (AMD EPYC), summing to 6.6 min.", "BoltzTraP2, band interpolation and Boltzmann transport, 3 runs (46 atoms, 6 bands): from 2 s (36 irreducible k-points) to 2 s (184 irreducible k-points) on 4 vCPUs (Intel Xeon), summing to 6 s.", "Together these used 1.8 vCPU-hours."]}}